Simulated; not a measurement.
{"material": "amorphous B₅₅H₄₅ at 1.864 g/cm³", "family": "covalent amorphous films", "design": {"base": "B", "second": "H", "second_percent": 45, "third": null, "third_percent": 0, "fourth": null, "fourth_percent": 0, "packing": 102}, "nominal_atomic_percent": {"B": 55.0, "H": 45.0}, "method": "One cell of this glass, which learned potentials quenched from the melt and DFT then relaxed. One cell's values scatter about the glass's. Springs hindered gas molecules from forming while it was hot, and where there is Si they also hinder any O from bonding to C or H. The density is an input. So fast a quench leaves far more dangling bonds than a real film has, and the composition may really crystallise or unmix. VASP then calculated the cells in r²SCAN+rVV10 at one k-point, without spin. A cell counts as relaxed if no force is over 0.15 eV/Å. A learned potential proposes how the ions follow a strain or a field, and directions in which it slides are pinned. That can leave one cell's modulus a fifth too high. The moduli are Voigt's averages, an upper bound. Neighbours are counted within 0.4 Å of the sum of their covalent radii but not across four-membered rings, and their means are over the atoms other than hydrogen. The mean bond length averages each kind of bond's median, and leaves out bonds to hydrogen. The formation energy is from the elements' crystals and molecules, whose runs had their own cutoff and k-meshes, with no correction. The electrons' responses are plain r²SCAN's. The spectrum is of independent electrons on a finer mesh, with the empty bands raised by HSE06's shift. The index is at 633 nm, from ε∞ in a finite field, with that spectrum's dispersion. A defect's absorption can pull a cell's index below √ε∞.", "check_against_measurements": {"summary": "Against measurements on deposited films, at their measured densities, this method's mean error, and its root-mean-square error in a change, were: Young's modulus 15% high and 31% (9 cases, and 4 with no value); index 31% high and 76% (10 cases, and 7 with no value); dielectric constant κ 4% low and 23% (13 cases, and 1 with no value). Over amorphous materials of all sorts, they were 1% high and 2% for 50 bond lengths, and 1% high and 13% for 53 coordination numbers. The index did no better than predicting no change. No formation energy or thermal conductivity was compared.", "properties": {"Young's modulus": {"bar": "missed, with an error in a change of 31%, against a bar of 22% and 143% for predicting no change", "least_change_taken_as_resolved": "37%"}, "dielectric constant κ": {"bar": "missed, with an error in a change of 23%, against a bar of 15% and 40% for predicting no change", "least_change_taken_as_resolved": "27%"}, "mean bond length": {"bar": "missed, with an error in a change of 2.7% among films, against a bar of 2% and 22% for predicting no change", "least_change_taken_as_resolved": "4%"}, "mean coordination number": {"bar": "missed, with an error in a change of 13% (15% among films), against a bar of 10% and 69% for predicting no change", "least_change_taken_as_resolved": "17%"}}, "failed": {"refractive index": "an error in a change of 76%, against a bar of 3.5% and 18% for predicting no change"}}, "atoms_in_the_cell": {"B": 80, "H": 66}, "density_g_per_cm3": 1.864, "youngs_modulus_gpa": 155.395, "mean_coordination": 6.225, "mean_bond_length_angstrom": 1.748, "formation_energy_ev_per_atom": 0.112, "pressure_gpa": 20.812, "static_dielectric_constant": 6.695, "refractive_index": 2.691, "bulk_modulus_gpa": 136.489, "shear_modulus_gpa": 59.3, "electronic_dielectric_constant": 6.042, "hse06_gap_between_levels_at_gamma_ev": 1.927, "failures": [], "structure_from_the_learned_potential": {"cubic_cell_side_angstrom": 9.397, "positions_angstrom": {"B": [[1.859, 4.099, 2.509], [1.078, 1.416, 0.275], [0.631, 8.876, 7.537], [6.543, 5.433, 4.883], [7.133, 6.787, 5.726], [4.959, 8.119, 3.227], [3.025, 5.06, 7.868], [5.691, 2.682, 0.403], [3.187, 1.312, 3.91], [3.982, 9.125, 6.248], [8.184, 3.91, 6.75], [2.938, 5.539, 0.284], [5.46, 3.198, 8.133], [7.853, 4.815, 3.94], [8.495, 0.127, 7.406], [7.805, 1.16, 0.689], [0.41, 1.205, 8.063], [6.1, 9.191, 4.017], [0.376, 3.011, 2.613], [8.639, 8.009, 8.091], [5.533, 9.359, 5.742], [5.697, 5.628, 0.662], [3.578, 6.637, 8.404], [4.436, 5.787, 7.266], [1.266, 5.171, 4.992], [9.376, 1.794, 1.515], [7.139, 5.286, 6.704], [4.359, 1.298, 5.604], [4.699, 2.206, 4.115], [3.044, 4.014, 1.31], [7.225, 3.91, 5.33], [2.445, 4.473, 4.088], [0.826, 0.283, 1.552], [1.225, 5.547, 3.308], [1.512, 9.249, 9.031], [5.296, 6.549, 8.516], [0.282, 4.361, 6.124], [1.812, 2.912, 3.703], [9.069, 2.255, 9.326], [2.352, 4.006, 9.062], [4.321, 6.656, 0.507], [5.31, 4.022, 1.429], [5.853, 4.994, 7.811], [2.945, 2.631, 0.319], [8.827, 2.935, 5.567], [8.305, 3.157, 3.957], [0.372, 2.348, 4.291], [4.179, 5.344, 1.537], [3.403, 7.879, 3.755], [4.643, 8.052, 4.957], [7.707, 8.752, 1.154], [5.887, 1.395, 3.233], [8.983, 5.251, 7.36], [8.281, 4.028, 2.471], [8.36, 6.708, 6.844], [8.746, 7.229, 5.237], [5.947, 1.297, 4.881], [9.168, 8.342, 1.894], [4.329, 1.486, 2.626], [8.042, 1.34, 8.405], [8.521, 0.48, 2.135], [5.282, 0.115, 2.381], [0.373, 4.692, 2.034], [8.818, 7.533, 0.417], [7.665, 6.506, 4.119], [6.32, 4.149, 9.32], [3.588, 9.234, 2.659], [9.231, 5.783, 4.341], [7.51, 9.18, 8.849], [3.447, 2.964, 8.083], [4.379, 1.855, 9.126], [1.08, 8.066, 0.911], [4.238, 2.528, 1.35], [0.76, 7.698, 8.723], [0.364, 6.09, 6.035], [2.923, 8.256, 5.305], [4.389, 4.142, 7.157], [2.739, 0.568, 5.433], [2.322, 9.14, 4.009], [1.501, 3.447, 5.294]], "H": [[1.918, 5.981, 0.629], [3.011, 7.582, 8.073], [5.418, 5.349, 4.559], [3.136, 6.834, 3.346], [4.357, 3.868, 6.024], [8.987, 3.404, 9.193], [5.424, 7.162, 2.749], [7.502, 2.372, 3.651], [6.86, 1.642, 5.507], [5.77, 3.976, 2.508], [8.245, 0.634, 3.253], [1.176, 8.696, 6.54], [4.522, 0.672, 9.044], [4.09, 5.695, 2.646], [3.956, 8.956, 7.407], [6.632, 1.833, 0.8], [7.362, 7.019, 3.119], [1.204, 3.952, 8.888], [2.34, 1.934, 3.173], [0.293, 5.143, 0.956], [6.362, 9.042, 8.636], [4.65, 3.368, 4.185], [6.221, 3.332, 5.404], [1.904, 1.084, 6.048], [7.597, 3.482, 1.715], [4.405, 6.203, 6.184], [6.427, 7.605, 6.122], [3.165, 9.042, 1.583], [6.604, 6.123, 1.242], [5.964, 2.488, 7.345], [2.077, 5.168, 7.207], [0.966, 1.873, 7.276], [5.939, 7.484, 8.248], [1.178, 9.019, 3.825], [7.957, 3.218, 7.627], [2.19, 1.758, 0.759], [1.288, 6.747, 8.327], [9.251, 7.735, 2.88], [1.934, 7.496, 1.446], [8.071, 0.214, 6.321], [3.857, 1.684, 7.939], [4.266, 2.147, 6.375], [0.347, 1.18, 4.337], [2.35, 7.477, 5.946], [4.216, 7.694, 1.027], [7.473, 5.031, 2.7], [7.211, 1.891, 7.827], [6.22, 9.207, 6.666], [9.156, 8.299, 4.985], [3.561, 4.746, 4.3], [6.798, 8.133, 1.52], [8.331, 6.471, 0.537], [6.662, 1.979, 2.623], [9.24, 5.195, 8.5], [2.695, 2.477, 7.305], [1.56, 6.604, 2.965], [8.685, 1.882, 6.059], [2.168, 2.997, 6.138], [7.697, 7.22, 7.832], [7.485, 4.201, 9.385], [7.171, 8.736, 4.044], [2.677, 9.328, 8.879], [4.996, 6.987, 5.205], [5.543, 9.332, 1.263], [1.636, 6.235, 5.819], [1.685, 0.501, 2.286]]}}, "structure_relaxed_by_dft": {"cubic_cell_side_angstrom": 9.397, "positions_angstrom": {"B": [[2.015, 4.1, 2.491], [1.074, 1.2, 0.303], [0.472, 8.983, 7.292], [6.543, 5.518, 4.777], [7.21, 6.833, 5.606], [5.068, 8.112, 3.526], [2.853, 5.247, 7.977], [5.674, 2.597, 0.436], [3.237, 1.189, 4.044], [3.951, 9.129, 6.378], [8.119, 3.822, 6.654], [2.939, 5.634, 0.305], [5.308, 3.122, 8.086], [7.821, 4.918, 3.799], [8.268, 0.133, 7.37], [7.81, 1.145, 0.785], [0.286, 1.216, 7.981], [6.236, 9.297, 4.184], [0.504, 3.062, 2.557], [8.617, 8.034, 7.981], [5.489, 9.35, 5.83], [5.774, 5.63, 0.407], [3.579, 6.726, 8.368], [4.303, 5.71, 7.225], [1.3, 5.117, 4.964], [0.017, 1.818, 1.518], [7.12, 5.26, 6.636], [4.248, 1.282, 5.637], [4.665, 2.211, 4.216], [3.232, 4.017, 1.307], [7.171, 3.922, 5.144], [2.557, 4.473, 4.084], [0.826, 0.391, 1.803], [1.394, 5.569, 3.266], [1.502, 9.389, 8.543], [5.266, 6.584, 8.337], [0.25, 4.107, 5.974], [1.888, 2.9, 3.712], [9.03, 2.198, 9.342], [2.492, 3.944, 8.981], [4.457, 6.738, 0.447], [5.241, 3.966, 1.411], [5.813, 4.964, 7.818], [2.971, 2.556, 0.375], [8.491, 2.765, 5.441], [8.368, 3.317, 3.898], [0.419, 2.447, 4.319], [4.28, 5.427, 1.456], [3.499, 7.77, 3.989], [4.603, 7.975, 5.253], [7.753, 8.749, 1.262], [5.936, 1.455, 3.41], [8.929, 5.135, 7.251], [8.251, 3.946, 2.369], [8.418, 6.654, 6.743], [8.854, 7.201, 5.138], [5.893, 1.339, 5.064], [9.328, 8.379, 1.815], [4.371, 1.447, 2.755], [7.951, 1.305, 8.465], [8.57, 0.467, 2.246], [5.388, 0.087, 2.623], [0.464, 4.722, 2.086], [8.768, 7.736, 0.278], [7.755, 6.59, 3.993], [6.241, 4.027, 9.231], [3.679, 9.153, 2.872], [9.289, 5.777, 4.125], [7.492, 9.055, 8.916], [3.492, 2.575, 8.161], [4.353, 1.616, 9.306], [1.231, 8.536, 0.658], [4.256, 2.435, 1.446], [0.766, 7.838, 8.557], [0.35, 5.982, 5.942], [2.875, 8.18, 5.516], [3.999, 4.049, 7.361], [2.66, 0.496, 5.545], [2.336, 9.008, 4.149], [1.661, 3.468, 5.265]], "H": [[1.947, 6.067, 0.748], [2.995, 7.69, 8.123], [5.423, 5.489, 4.424], [3.304, 6.708, 3.59], [3.825, 3.763, 6.239], [8.997, 3.354, 9.161], [5.529, 7.161, 2.996], [7.646, 2.85, 2.906], [6.64, 1.829, 5.798], [5.769, 4.0, 2.468], [8.26, 0.716, 3.339], [0.816, 8.873, 6.205], [4.412, 0.434, 0.045], [4.246, 5.757, 2.576], [4.053, 9.049, 7.542], [6.645, 1.821, 0.967], [7.496, 7.162, 3.013], [1.325, 3.787, 8.895], [2.314, 1.812, 3.331], [0.137, 5.312, 1.116], [6.333, 8.878, 8.803], [4.54, 3.366, 4.323], [6.092, 3.494, 5.101], [1.84, 1.13, 6.079], [7.71, 3.753, 1.358], [4.183, 5.853, 6.08], [6.634, 7.728, 6.045], [3.225, 8.999, 1.807], [6.763, 6.02, 0.936], [5.811, 2.532, 7.211], [1.851, 5.396, 7.398], [0.717, 2.051, 7.269], [5.932, 7.437, 7.894], [1.237, 8.828, 3.819], [7.835, 3.094, 7.5], [2.109, 1.78, 0.811], [1.249, 6.805, 8.353], [0.131, 7.566, 2.619], [2.194, 7.974, 1.026], [7.748, 0.186, 6.332], [4.036, 1.352, 8.043], [4.151, 2.142, 6.376], [0.462, 1.271, 4.368], [2.205, 7.459, 6.153], [4.516, 7.753, 1.029], [7.361, 4.949, 2.603], [7.078, 1.893, 7.992], [6.123, 9.22, 6.801], [9.224, 8.288, 4.92], [3.632, 4.868, 4.315], [6.886, 8.081, 1.663], [8.411, 6.612, 0.413], [6.676, 2.105, 2.798], [9.236, 5.138, 8.393], [2.703, 2.128, 7.403], [1.76, 6.63, 2.943], [8.395, 1.677, 5.83], [2.161, 3.037, 6.23], [7.789, 7.132, 7.77], [7.412, 3.931, 9.195], [7.33, 8.89, 4.268], [2.621, 0.143, 8.271], [5.07, 7.026, 5.664], [5.664, 9.314, 1.503], [1.67, 6.085, 5.778], [1.694, 0.588, 2.506]]}}, "run_times": ["melt and quenches on learned NEPs in LAMMPS, and an anneal on PET-MAD-S 1.6, 6 runs (146 to 148 atoms): 9,876 to 11,629 s each on 4 vCPUs (AMD EPYC).", "r²SCAN+rVV10 relaxation in VASP, 3 runs (146 to 148 atoms): 528 to 1,280 s each on 16 vCPUs (AMD EPYC, Intel Xeon).", "r²SCAN response to a field in VASP, 2 runs (146 atoms): 844 to 907 s each on 16 vCPUs (AMD EPYC).", "r²SCAN+rVV10 force constants in VASP, 2 runs (146 atoms): 566 to 918 s each on 16 vCPUs (AMD EPYC).", "r²SCAN+rVV10 elastic constants in VASP, 3 runs (146 to 148 atoms): 968 to 1,249 s each on 16 vCPUs (AMD EPYC).", "HSE06 levels in VASP, 2 runs (146 atoms): 49 to 53 s each on 16 vCPUs (AMD EPYC, Intel Xeon).", "r²SCAN optical spectrum in VASP, 2 runs (146 atoms): 162 to 321 s each on 16 vCPUs (AMD EPYC, Intel Xeon)."]}